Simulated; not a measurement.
{"formula": "Fr4MnSb2Cl12", "space_group": "R-3m", "property": "magnetic ground state among collinear orders", "method": {"name": "r²SCAN+U+rVV10 (U = 1.7 eV on Mn)", "program": "dft", "known_error": "On oxides and halides with a U in our tests, it told rightly whether a magnet has a net moment or is an antiferromagnet in 158 of 184, missed measured ordered moments by 0.3 μB on average, and gave an order to 10 of 11 that really have none."}, "notes": ["The moments are spins alone, and a site's is that within a sphere whose radius is about 0.4 of its atom's shortest bond.", "The values with spin–orbit coupling rest on a further run, with no atom moved and the spins started along c. All the others leave it out.", "Nearly all the compounds of Fr from which the hull is built are copies of like elements' compounds, so a missing competing phase is likelier than usual.", "In our tests on five chlorides and bromides, the gap in r²SCAN with a U was up to 1.5 eV too narrow.", "The nearest spins form triangles, whose three spins can't all be opposed. So a non-collinear order, which this search leaves out, may be lower."], "caution": "Some of these results are doubtful; see the notes after them.", "structure": {"cell": {"a": 7.523, "c": 36.602}, "sites": [["Fr", "6c", 0, 0, 0.1236], ["Fr", "6c", 0, 0, 0.374], ["Mn", "3a", 0, 0, 0], ["Sb", "6c", 0, 0, 0.2467], ["Cl", "18h", 0.1587, 0.8413, 0.2086], ["Cl", "18h", 0.1575, 0.8425, 0.96]], "relaxed_in": "r²SCAN+U+rVV10 (U = 1.7 eV on Mn)", "starting_structure": "a guess, made by putting other elements into another crystal's structure, with its cell estimated from like compounds, by learned potentials and a fit to DFT's volumes"}, "values": {"magnetic_order": "antiferromagnetic", "kind_of_order_is_decided_in_this_method": true, "net_moment_μB_per_formula_unit": 0.0, "site_moments_μB": {"Mn": [4.46, -4.46]}, "with_spin_orbit": {"sizes_of_spin_moments_μB": {"Mn": 4.45}}, "without_it_on_the_same_k_points": {"sizes_of_spin_moments_μB": {"Mn": 4.46}}, "list_of_orders": [{"order": "the ground state's order (spins opposed in 2/3 of the Mn–Mn pairs at 7.52 Å and 1/3 at 12.95 Å)", "energy_meV_per_magnetic_atom": -1.3}, {"order": "spins opposed in 2/3 of the Mn–Mn pairs at 7.52 Å and 2/3 at 12.95 Å", "energy_meV_per_magnetic_atom": -1.3}, {"order": "spins opposed in none of the Mn–Mn pairs at 7.52 Å and all at 12.95 Å", "energy_meV_per_magnetic_atom": -0.1}, {"order": "parallel spins", "energy_meV_per_magnetic_atom": 0}]}, "ground_state": {"method": "r²SCAN+U+rVV10", "program": "dft", "energy_above_hull_meV_per_atom": 0}, "notes_on_the_results": {"notes": ["By their coarse meshes of k-points, the list's energies can be several meV off.", "Spins are opposed in 2/3 of the Mn–Mn pairs at 7.52 Å. The spins form alternating (101) layers, 6.4 Å apart. With its spins parallel, the net moment is 5.00 μB per formula unit, which counts the spin outside the spheres too. The spins lie 7.5 Å or more apart and hardly couple, so they would be paramagnetic at all but the lowest temperatures.", "This is the lowest state found from four collinear starts. The list's distances and energies, per Mn, are from rougher runs with fewer k-points, on the structure relaxed from parallel spins. With the full k-points, and relaxed only where that promised a gain, this state lies 1.3 meV per Mn below parallel spins. Relaxing this order promised next to no gain, so its structure is the one to which the parallel start relaxed."]}}